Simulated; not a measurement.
{"formula": "Ba3AlHO4", "space_group": "Pnma", "property": "elastic stiffness", "method": {"name": "r²SCAN, from the stresses under strains of about 1% with the atoms relaxed, at 0 K", "program": "dft", "known_error": "In our tests of r²SCAN on semiconductors and insulators without moments, the bulk modulus was typically 6% from the measured one (167 crystals), and the shear modulus 4%, mostly too high (57)."}, "notes": ["The constants are the independent ones, in Voigt's notation, with x along a and y in the plane of a and b.", "The first three moduli are a polycrystal's, as Hill's means of Reuss's and Voigt's bounds, and they give the sound speeds and the Debye temperature. The hydrostatic bulk modulus is a single crystal's, in the limit of zero pressure. The minimum conductivity is Cahill's estimate of what vibrations alone would carry in the same solid fully disordered, at high temperature, and isn't the crystal's.", "An elastically stable crystal can still have unstable vibrations.", "The remaining notes are on the crystal's structure and ground state.", "The gap in r²SCAN is typically 20 to 30% too narrow, by our tests."], "values": {"bulk_modulus_GPa": 72.2, "shear_modulus_GPa": 36.9, "young_modulus_GPa": 94.5, "poisson_ratio": 0.28, "elastically_stable": true, "elastic_constants_GPa": {"C11": 117, "C12": 51.3, "C13": 42.7, "C22": 138, "C23": 58.8, "C33": 98.5, "C44": 43.6, "C55": 39.0, "C66": 37.1}, "density_g_per_cm3": 5.39, "hydrostatic_bulk_modulus_GPa": 71.1, "bulk_modulus_bounds_GPa": [71.1, 73.3], "shear_modulus_bounds_GPa": [36.4, 37.4], "universal_anisotropy_index": 0.17, "bulk_over_shear_modulus": 1.96, "young_moduli_along_x_y_z_GPa": [92.3, 96.5, 69.1], "linear_compressibilities_along_x_y_z_per_TPa": [5.04, 2.64, 6.39], "longitudinal_sound_speed_km_per_s": 4.75, "transverse_sound_speed_km_per_s": 2.62, "mean_sound_speed_km_per_s": 2.92, "debye_temperature_K": 336, "minimum_lattice_thermal_conductivity_W_per_m_K": 0.83}, "structure": {"cell": {"a": 10.483, "b": 8.173, "c": 7.255}, "sites": [["Ba", "4c", 0.0363, 0.25, 0.0982], ["Ba", "8d", 0.1649, 0.0256, 0.602], ["Al", "4c", 0.396, 0.25, 0.8105], ["O", "4c", 0.2316, 0.25, 0.8703], ["O", "4c", 0.4879, 0.25, 0.0163], ["O", "8d", 0.0725, 0.5659, 0.1944], ["H", "4c", 0.2696, 0.25, 0.3391]], "relaxed_in": "r²SCAN", "starting_structure": "a measured one from the Crystallography Open Database"}, "ground_state": {"method": "r²SCAN", "program": "dft", "energy_above_hull_meV_per_atom": 0, "magnetic_order": "none"}, "run_times": {"this_property": ["r²SCAN relaxation in a fixed cell for the elastic constants, 7 runs (36 atoms, 36 k-points): from 23 s (3 steps) to 39 s (5 steps) on 16 vCPUs (AMD EPYC), summing to 3.6 min."]}}